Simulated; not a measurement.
{"material": "amorphous SiO₂/largely crystalline HfO₂ with an oxide layer of 75% Ti and 25% Lu", "family": "dipole layers between amorphous silica and largely crystalline hafnia", "design": {"dopant": "Ti", "codopant": "Lu", "share": 25}, "added_cations_1e14_per_cm2": {"Lu": 1.81, "Ti": 5.44}, "method": "Learned potentials made this structure. NEP89 quenched the two films, and PET-MAD relaxed them, and then, with every mass set to 25 u, melted the middle of the stack at 5000 K, held it at 3200 K for 4.5 ps, cooled it to 1400 K in 9 ps and then to 100 K, and relaxed it. r²SCAN at 500 eV (PAW, Γ point, dipole correction) then relaxed it for up to 12 steps, towards 0.12 eV/Å. Atoms tagged 0 stayed where the potentials put them, and those tagged 2 moved as one body. The undoped stacks' and crystalline oxides' values were calculated beforehand in the DFT code, with the same PAW files. A threshold shift is the vacuum step of a blank, which is the same stack with a layer of HfO₂, less this stack's.", "check_against_measurements": "This method missed its check: for six elements, differences between mean shifts were 0.32 V off, where 0.25 was allowed and predicting no change gives 0.44. That supports a large change's direction, and not its size. The other quantities are unchecked. No measured shift was compared for Lu. Measured with Ti alone, in other stacks: about +0.25 V for 1 nm of its oxide (Maeng et al., Applied Physics Letters 96, 082905, 2010).", "limits": "There is no silicon channel, gate metal or fixed charge, and the layer was put at the interface by hand. The potentials have no explicit long-range electrostatics. PET-MAD's energies favour large dipoles more than r²SCAN's do, so it probably exaggerates differences between layers. The slab's free faces can set its gap. The melt's height is fixed by an assumed volume for each oxide, which the added thickness mostly repeats.", "note": "This is one small glass. Its step scatters from glass to glass by 0.6 to 1.2 V, depending on the layer, so only the mean of many is a prediction. A state's shares are as the DFT code divides it among the atoms, and another division would give other shares.", "zero_of_the_shifts": "The blank only adds HfO₂ to HfO₂, which should shift nothing, yet its vacuum step lies 0.26 ± 0.05 V from that of the stack with no layer, for an unknown cause. So the zero of these shifts is unsure by about that much, and those from the blank were mostly more negative than the measured ones. This layer's mean shift is negative from the blank and positive from the stack with no layer, so the calculation doesn't show which way it moves a threshold.", "threshold_shift_of_all_cells_V": {"mean": -0.099, "standard_error": 0.064, "cells": 126, "mean_from_the_stack_with_no_layer": 0.167}, "r2SCAN": {"vacuum_step_hafnia_less_silica_eV": -0.68, "slab_gap_eV": 2.652, "highest_filled_state_shares": {"Si": 0.0, "O": 0.95, "Hf": 0.05, "Ti": 0.0, "Lu": 0.0}, "lowest_empty_state_shares": {"Si": 0.0, "O": 0.21, "Hf": 0.06, "Ti": 0.72, "Lu": 0.01}, "threshold_shift_V": -0.925, "largest_force_left_eV_per_angstrom": 0.101, "dopants": {"Lu": {"effective_coordination_number": 5.25, "oxygen_bond_angstrom": 2.253, "share_of_its_oxygens_on_Si": 0.36, "share_of_its_oxygens_on_Hf": 0.64}, "Ti": {"effective_coordination_number": 4.62, "oxygen_bond_angstrom": 1.888, "share_of_its_oxygens_on_Si": 0.38, "share_of_its_oxygens_on_Hf": 0.58}}, "Si_O_Si_bridges": 39, "oxygens_on_one_Si": 18, "O_O_bonds": 0}, "structure_from_the_learned_potentials": {"cell_angstrom": [10.5, 10.5, 29.0], "elements": "Si Si O O Si O O Si O Si Si Si O O O O Si Si O O O O Si O O O O O Si O Si O O O O O Si O Si O Si O O O O O O O O O Si O Si Si Si Si O Si O O O O O Si Si O O O O O O Si O Hf O Hf O O O O O O O O O Hf O Hf Hf O O O O O O Hf Hf O Hf Hf O O O O O O Hf Hf O Hf Hf Hf O O Hf O Hf O O Hf O Hf O O Hf Hf O Hf O O O O O O Hf O O O O Hf O Hf O O Ti O Ti O O O Ti O O Lu Ti O Ti O O O Lu O O Ti O O O", "tags": "01100001000110100010110101011010010101101011100000010111000111101101010122212111112121121221121211112112222111212221222222221211222111221122111111111111111111111111111", "positions_angstrom": [[4.136, 7.156, 6.323], [8.107, 1.086, 12.957], [9.366, 5.367, 10.504], [8.192, 3.64, 8.641], [0.783, 10.255, 5.975], [3.46, 0.611, 9.007], [5.888, 6.121, 8.542], [3.236, 1.121, 13.157], [10.328, 5.417, 7.92], [1.398, 2.364, 6.468], [1.23, 7.497, 5.894], [4.078, 6.998, 13.869], [7.308, 6.979, 11.067], [1.045, 3.868, 6.044], [2.627, 2.774, 10.074], [9.166, 0.664, 8.84], [3.33, 0.616, 7.4], [4.938, 7.411, 8.938], [4.046, 5.699, 14.88], [4.761, 0.127, 6.86], [7.786, 5.743, 13.369], [7.11, 5.724, 19.047], [5.347, 4.935, 7.52], [3.324, 0.626, 11.607], [4.253, 4.158, 8.429], [6.942, 5.413, 16.359], [7.31, 9.97, 7.076], [1.326, 6.688, 9.94], [8.896, 6.91, 10.673], [4.71, 5.647, 6.204], [8.768, 3.9, 10.135], [0.608, 2.029, 7.85], [0.932, 1.259, 5.34], [1.043, 0.748, 10.136], [3.703, 7.352, 7.882], [1.808, 0.613, 13.749], [5.804, 9.42, 7.144], [5.173, 3.006, 10.614], [6.954, 6.909, 12.673], [8.168, 1.87, 6.694], [10.433, 1.576, 9.274], [9.794, 10.191, 6.571], [7.547, 0.473, 14.445], [6.742, 1.687, 12.33], [3.133, 2.759, 13.16], [0.265, 6.257, 5.451], [1.03, 7.616, 7.523], [5.348, 8.243, 6.076], [2.071, 10.156, 6.993], [5.714, 8.797, 8.648], [7.937, 3.423, 7.068], [9.956, 2.797, 10.239], [8.584, 0.428, 7.318], [2.612, 1.16, 10.249], [3.901, 3.754, 9.965], [8.94, 8.936, 12.828], [6.418, 3.913, 6.891], [10.377, 4.962, 6.358], [2.784, 7.264, 5.466], [4.212, 7.515, 10.377], [5.372, 6.896, 12.915], [7.563, 3.798, 11.195], [1.991, 7.236, 15.862], [0.256, 6.779, 8.688], [6.235, 3.144, 11.831], [9.422, 7.54, 9.268], [2.973, 2.084, 6.77], [9.594, 7.771, 11.895], [0.846, 8.879, 5.124], [3.448, 5.03, 10.874], [8.918, 4.305, 6.113], [5.693, 4.842, 18.89], [3.48, 0.323, 23.812], [10.1, 7.321, 22.349], [5.966, 2.071, 22.049], [7.616, 7.22, 17.024], [5.964, 5.57, 22.056], [9.388, 7.328, 18.025], [5.177, 4.017, 20.223], [10.342, 1.566, 15.838], [5.51, 2.929, 15.563], [9.314, 6.594, 15.611], [0.715, 9.069, 22.056], [9.932, 9.305, 14.063], [0.712, 5.572, 22.062], [9.07, 5.625, 19.667], [10.158, 4.886, 18.111], [2.187, 2.072, 23.441], [5.887, 9.768, 15.076], [8.729, 3.82, 23.817], [8.689, 2.076, 21.853], [4.906, 0.113, 20.124], [3.864, 1.962, 18.341], [3.442, 2.078, 21.857], [7.173, 1.361, 19.455], [10.1, 3.821, 22.346], [2.514, 8.122, 19.703], [7.416, 8.603, 18.98], [0.413, 6.326, 16.854], [5.358, 2.043, 19.621], [5.965, 9.07, 22.053], [10.107, 7.295, 20.286], [9.846, 0.306, 20.298], [3.441, 9.069, 21.86], [3.478, 3.82, 23.815], [8.687, 5.57, 21.86], [2.186, 5.57, 23.445], [5.453, 9.021, 18.998], [2.786, 7.19, 12.888], [9.306, 9.041, 19.502], [2.186, 9.069, 23.444], [9.014, 1.955, 19.552], [8.729, 0.324, 23.807], [8.727, 7.321, 23.819], [7.435, 9.069, 23.441], [9.557, 3.789, 20.256], [10.103, 0.321, 22.34], [6.287, 3.82, 23.866], [3.437, 5.57, 21.859], [7.437, 2.072, 23.437], [3.477, 7.32, 23.814], [4.853, 0.322, 22.342], [6.29, 0.323, 23.866], [1.037, 3.819, 23.872], [3.72, 7.006, 16.994], [7.435, 5.57, 23.444], [8.465, 2.864, 17.668], [3.914, 1.56, 16.495], [1.04, 0.322, 23.867], [1.037, 7.323, 23.876], [6.287, 7.321, 23.869], [9.29, 10.471, 17.862], [5.428, 0.114, 16.714], [0.41, 2.031, 18.292], [4.849, 3.82, 22.341], [8.689, 9.067, 21.858], [1.108, 9.466, 19.028], [3.542, 8.765, 18.123], [0.715, 2.073, 22.053], [4.85, 7.319, 22.343], [2.958, 3.066, 15.577], [9.158, 10.33, 15.763], [7.627, 8.948, 15.973], [4.576, 7.656, 20.124], [4.249, 3.799, 14.43], [5.64, 7.809, 17.178], [10.134, 3.192, 16.963], [2.346, 0.263, 16.536], [7.446, 8.348, 13.334], [0.521, 4.456, 15.86], [2.78, 6.658, 11.041], [8.508, 10.276, 12.045], [4.249, 8.32, 14.861], [1.746, 9.247, 14.906], [0.835, 0.237, 17.691], [2.027, 6.724, 18.404], [9.199, 5.106, 14.382], [8.606, 3.602, 15.337], [9.417, 1.931, 13.194], [10.456, 4.58, 13.328], [0.71, 2.653, 14.038], [4.505, 5.553, 18.086], [0.311, 9.351, 16.39], [7.059, 3.651, 16.425], [5.529, 3.937, 13.049], [6.098, 3.463, 18.094], [4.42, 0.536, 14.162]]}, "structure_after_r2SCAN": {"cell_angstrom": [10.5, 10.5, 29.0], "elements": "Si Si O O Si O O Si O Si Si Si O O O O Si Si O O O O Si O O O O O Si O Si O O O O O Si O Si O Si O O O O O O O O O Si O Si Si Si Si O Si O O O O O Si Si O O O O O O Si O Hf O Hf O O O O O O O O O Hf O Hf Hf O O O O O O Hf Hf O Hf Hf O O O O O O Hf Hf O Hf Hf Hf O O Hf O Hf O O Hf O Hf O O Hf Hf O Hf O O O O O O Hf O O O O Hf O Hf O O Ti O Ti O O O Ti O O Lu Ti O Ti O O O Lu O O Ti O O O", "tags": "01100001000110100010110101011010010101101011100000010111000111101101010122212111112121121221121211112112222111212221222222221211222111221122111111111111111111111111111", "positions_angstrom": [[4.136, 7.156, 6.323], [8.005, 0.881, 12.99], [9.358, 5.29, 10.512], [8.192, 3.64, 8.641], [0.783, 10.255, 5.975], [3.46, 0.611, 9.007], [5.888, 6.121, 8.542], [3.189, 0.898, 13.132], [10.328, 5.417, 7.92], [1.398, 2.364, 6.468], [1.23, 7.497, 5.894], [3.989, 6.792, 13.809], [7.27, 6.864, 11.033], [1.045, 3.868, 6.044], [2.64, 2.716, 10.108], [9.166, 0.664, 8.84], [3.33, 0.616, 7.4], [4.938, 7.411, 8.938], [3.9, 5.467, 14.768], [4.761, 0.127, 6.86], [7.696, 5.518, 13.289], [6.842, 5.516, 18.984], [5.347, 4.935, 7.52], [3.283, 0.439, 11.571], [4.253, 4.158, 8.429], [6.763, 5.191, 16.299], [7.31, 9.97, 7.076], [1.325, 6.645, 9.922], [8.865, 6.819, 10.66], [4.71, 5.647, 6.204], [8.768, 3.828, 10.143], [0.608, 2.029, 7.85], [0.932, 1.259, 5.34], [1.038, 0.688, 10.111], [3.703, 7.352, 7.882], [1.747, 0.425, 13.715], [5.804, 9.42, 7.144], [5.202, 2.913, 10.55], [6.889, 6.723, 12.631], [8.168, 1.87, 6.694], [10.447, 1.548, 9.267], [9.794, 10.191, 6.571], [7.389, 0.248, 14.445], [6.699, 1.531, 12.297], [3.15, 2.536, 13.06], [0.265, 6.257, 5.451], [1.03, 7.616, 7.523], [5.348, 8.243, 6.076], [2.071, 10.156, 6.993], [5.714, 8.797, 8.648], [7.937, 3.423, 7.068], [9.981, 2.759, 10.236], [8.584, 0.428, 7.318], [2.602, 1.098, 10.258], [3.921, 3.687, 9.953], [8.86, 8.751, 12.841], [6.418, 3.913, 6.891], [10.377, 4.962, 6.358], [2.784, 7.264, 5.466], [4.218, 7.492, 10.378], [5.304, 6.704, 12.877], [7.578, 3.651, 11.203], [1.799, 7.021, 15.795], [0.256, 6.779, 8.688], [6.232, 2.995, 11.8], [9.402, 7.49, 9.275], [2.973, 2.084, 6.77], [9.566, 7.633, 11.898], [0.846, 8.879, 5.124], [3.496, 4.966, 10.866], [8.918, 4.305, 6.113], [5.435, 4.617, 18.824], [3.123, 0.094, 23.755], [9.742, 7.091, 22.292], [5.609, 1.842, 21.992], [7.407, 7.0, 16.999], [5.606, 5.341, 21.999], [9.196, 7.151, 17.942], [4.887, 3.807, 20.151], [10.24, 1.343, 15.886], [5.36, 2.69, 15.52], [9.175, 6.346, 15.556], [0.357, 8.84, 22.0], [9.838, 9.122, 14.08], [0.355, 5.342, 22.005], [8.781, 5.387, 19.638], [9.882, 4.691, 18.078], [1.83, 1.842, 23.384], [5.738, 9.496, 15.142], [8.371, 3.59, 23.76], [8.332, 1.847, 21.796], [4.582, -0.095, 20.068], [3.636, 1.783, 18.254], [3.085, 1.849, 21.8], [6.874, 1.079, 19.363], [9.742, 3.592, 22.289], [2.301, 7.961, 19.649], [7.174, 8.366, 18.9], [0.23, 6.1, 16.837], [5.091, 1.824, 19.579], [5.607, 8.841, 21.996], [9.783, 7.06, 20.24], [9.536, 0.067, 20.252], [3.083, 8.84, 21.803], [3.12, 3.591, 23.758], [8.329, 5.34, 21.804], [1.828, 5.34, 23.388], [5.222, 8.871, 18.912], [2.709, 7.036, 12.824], [9.058, 8.812, 19.422], [1.828, 8.84, 23.387], [8.715, 1.703, 19.501], [8.371, 0.094, 23.75], [8.37, 7.091, 23.762], [7.077, 8.84, 23.384], [9.232, 3.549, 20.202], [9.745, 0.092, 22.283], [5.93, 3.59, 23.81], [3.08, 5.34, 21.802], [7.079, 1.842, 23.38], [3.12, 7.09, 23.757], [4.495, 0.092, 22.286], [5.932, 0.093, 23.81], [0.68, 3.59, 23.816], [3.507, 6.823, 16.942], [7.077, 5.34, 23.387], [8.242, 2.632, 17.633], [3.747, 1.339, 16.424], [0.682, 0.092, 23.81], [0.68, 7.093, 23.82], [5.929, 7.092, 23.812], [9.069, 10.292, 17.827], [5.253, -0.116, 16.761], [0.176, 1.826, 18.322], [4.492, 3.591, 22.284], [8.331, 8.838, 21.802], [0.89, 9.294, 19.008], [3.325, 8.579, 18.045], [0.357, 1.843, 21.996], [4.492, 7.089, 22.286], [2.798, 2.804, 15.44], [8.996, 10.146, 15.77], [7.499, 8.727, 15.967], [4.333, 7.487, 20.04], [4.165, 3.581, 14.346], [5.437, 7.634, 17.065], [9.946, 2.99, 16.984], [2.174, 0.062, 16.505], [7.397, 8.119, 13.347], [0.416, 4.202, 15.908], [2.79, 6.584, 10.997], [8.411, 10.085, 12.063], [4.117, 8.088, 14.825], [1.544, 9.047, 14.884], [0.665, 0.071, 17.662], [1.806, 6.543, 18.36], [9.068, 4.874, 14.347], [8.478, 3.398, 15.343], [9.328, 1.688, 13.296], [10.392, 4.346, 13.365], [0.656, 2.458, 14.13], [4.284, 5.338, 17.981], [0.143, 9.156, 16.408], [6.891, 3.433, 16.398], [5.498, 3.759, 13.024], [5.885, 3.246, 18.048], [4.332, 0.297, 14.165]]}, "run_times": ["melt and quench of 2 cells with the learned potential PET-MAD, 64 runs (167 atoms): 2,076 to 5,847 s each on 4 vCPUs (AMD EPYC, Intel Xeon).", "r²SCAN relaxation, 128 runs (167 atoms): 122 to 1,165 s each on 16 vCPUs (AMD EPYC, Intel Xeon).", "HSE06 single point, 4 runs (167 atoms): 754 to 1,381 s each on 16 vCPUs (Intel Xeon)."]}